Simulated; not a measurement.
{"formula": "Rb3SiS3", "space_group": "C2/m", "property": "orbital make-up of the electronic states", "method": {"name": "r²SCAN+rVV10, with Löwdin's projections of the states", "program": "our DFT code", "known_error": "In our tests on 61 crystals, our DFT code and VASP agreed within 0.05 eV on a centre and 1 point on a share nine times in ten, but another choice of orbitals often changes a share by 10 to 60% of itself, and typically moves a centre by 0.1 eV, or by 0.3 for an early metal's d and 0.7 for a metal's p."}, "notes": ["Our DFT code projects the states on free atoms' orbitals, made orthogonal by Löwdin's method, and our own script averages over energy, so counts and shares are approximate.", "A shell's centre is the mean energy of the middle 80% of its filled states, over all its element's atoms, and its marks are the means around their 10% and 90% points. Its count includes its share of the bonds, so a formally empty shell has one too.", "Energies are from the valence-band top, and states are counted down to −17 eV. A shell may have gaps between its marks, so its centre is a mean and needn't be a level. Weight in a distant band can pull a mark far out, and the centre too.", "The shares of the highest filled and the lowest empty state are means over any states that are degenerate with them. Those within 0.3 eV can differ, since a flatter band nearby can outweigh that state.", "These states are calculated without spin–orbit coupling, which would split Rb 4p.", "The remaining notes are on the crystal's structure and ground state.", "The gap in r²SCAN+rVV10 is typically 20 to 30% too narrow, by our tests."], "caution": "Some of these results are doubtful; see the notes after them.", "values": {"filled_shells": {"Rb 4p": {"electrons_per_atom": 6.0, "centre_eV": -10.66, "lower_mark_eV": -11.0, "upper_mark_eV": -10.4}, "Si 3p": {"electrons_per_atom": 2.4, "centre_eV": null, "lower_mark_eV": null, "upper_mark_eV": -1.8}, "S 3p": {"electrons_per_atom": 5.1, "centre_eV": -1.68, "lower_mark_eV": -4.1, "upper_mark_eV": -0.6}}, "shares_within_0.3_eV_of_the_valence_band_top_percent": {"S 3p": 70, "Si 3p": 15, "the rest": 14}, "shares_within_0.3_eV_of_the_conduction_band_bottom_percent": {"Si 3p": 7, "S 3p": 5, "the rest": 88}, "shares_of_the_highest_filled_state_percent": {"S 3p": 73, "Si 3p": 14, "the rest": 12}, "shares_of_the_lowest_empty_state_percent": {"Si 3p": 8, "S 3p": 2, "the rest": 90}}, "structure": {"cell": {"a": 8.873, "b": 12.675, "c": 8.246, "beta": 115.83}, "sites": [["Rb", "4e", 0.25, 0.25, 0], ["Rb", "4h", 0, 0.171, 0.5], ["Rb", "4i", 0.2747, 0, 0.314], ["Si", "4i", 0.3873, 0, 0.8503], ["S", "4i", 0.1492, 0, 0.861], ["S", "8j", 0.0933, 0.3616, 0.2894]], "relaxed_in": "r²SCAN+rVV10", "starting_structure": "a calculated one, made by putting other elements into a structure from the Materials Project or the Crystallography Open Database and relaxing it with the learned potential PET-OMat"}, "ground_state": {"method": "r²SCAN+rVV10", "program": "our DFT code", "energy_above_hull_meV_per_atom": 0, "magnetic_order": "none"}, "notes_on_the_results": {"notes": ["Part of Si 3p lies far down, among the s bands, which pull its lower mark down to −12.1 eV, and can pull its centre too, which comes out at −5.37 eV, so neither is given as a value.", "The highest energy at which Rb 4p holds most of the states is −10.20 eV, and the next band begins 3.15 eV above that.", "The rest of the states lies in shells that aren't named, such as most elements' outer s, or in no orbital, as between the atoms. At the conduction-band bottom it is so large that the named shells are a poor description. Most metals' empty p shells aren't projected on, so their neighbours' counts and shares take in part of that weight."]}, "run_times": {"this_property": ["Our DFT code, r²SCAN+rVV10 single point with density of states (14 atoms, 4×4×4 k-mesh, 8×8×8 k-mesh for the density of states): 20 s on 16 vCPUs (AMD EPYC)."]}}